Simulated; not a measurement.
{"formula": "Zr2InB2", "space_group": "Cmmm", "property": "plasma frequency and Fermi velocity", "method": {"name": "r²SCAN", "program": "The DFT code and BoltzTraP2 26.3.1", "known_error": "In our tests on 28 metals, its plasma frequencies missed the measured ones by 13% in the median and were mostly too high, most of all in the magnets Fe and FeSn, at 1.7 and 2.6 times the measured."}, "notes": ["BoltzTraP2 interpolated the bands from 468 irreducible k-points. The sums over the Fermi surface are at 300 K, without spin–orbit coupling. The plasma frequency is Drude's, unscreened. All electrons are taken to have one mean free path λ, which isn't calculated. Correlations that make electrons heavier are left out."], "values": {"plasma_frequency_eV": 4.21, "rms_fermi_velocity_1e5_m_per_s": 5.52, "resistivity_times_mean_free_path_1e-16_ohm_m2": 16.9, "lowest_plasma_frequency_eV": 3.79, "highest_plasma_frequency_eV": 4.67, "resistivity_times_mean_free_path_along_best_axis_1e-16_ohm_m2": 14.3, "resistivity_times_mean_free_path_along_worst_axis_1e-16_ohm_m2": 20.2}, "structure": {"cell": {"a": 3.137, "b": 14.398, "c": 3.403}, "sites": [["Zr", "4i", 0, 0.1522, 0], ["In", "2c", 0.5, 0, 0.5], ["B", "4j", 0, 0.2734, 0.5]], "relaxed_in": "r²SCAN", "starting_structure": "a calculated one from the Open Quantum Materials Database"}, "ground_state": {"method": "r²SCAN", "program": "dft", "energy_above_hull_meV_per_atom": 72, "magnetic_order": "none"}, "notes_on_the_results": {"notes": ["The plasma frequency is 4.67 eV along c, 4.12 along a and 3.79 along b, with a root mean square of 4.21. On their own k-mesh, these sums have 0.34 states per eV and atom at the Fermi level.", "The resistivity times λ is 14.3 × 10⁻¹⁶ Ω m² along c, 17.2 along a and 20.2 along b, with a harmonic mean of 16.9."]}, "run_times": {"this_property": ["r²SCAN single point with band energies, 3 runs (5 atoms, 640 k-points): from 10 s (bands at 192 k-points) to 13 s (bands at 468 k-points) on 4 vCPUs (AMD EPYC), summing to 33 s.", "BoltzTraP2, band interpolation and Boltzmann transport, 2 runs (5 atoms, 3 bands): 6 s (192 irreducible k-points) and 6 s (468 irreducible k-points) on 4 vCPUs (Intel Xeon).", "Together these used 3.0 vCPU-minutes."]}}